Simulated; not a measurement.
{"formula": "Cu6SnWSe8", "space_group": "F-43m", "property": "Bader charges", "method": {"name": "r²SCAN, with Bader's analysis of the density", "program": "our DFT code", "known_error": "In our tests on over 100 crystals, our DFT code's and VASP's mean charges of an element differed by 0.01 e in the median, and by about 0.3 e at most, in perchlorates, where our DFT code's match a calculation with all the electrons."}, "notes": ["Sites are numbered by element in the order of the structure's list, and are given only where an element's atoms differ by 0.05 e or more.", "A Bader charge is not an oxidation state: in a salt it's usually smaller, and in an alloy it also counts how the atoms share the space.", "Our own script averages the atoms' charges, and gives any maximum of the density on a bond between two like atoms of a non-metal or metalloid to those atoms.", "The values leave out spin–orbit coupling.", "The remaining notes are on the crystal's structure and ground state.", "The ground state's band edges weren't searched for again with spin–orbit coupling, so its gap with that may be too wide. The ground state's two gaps alone don't show whether spin–orbit coupling has inverted the bands.", "r²SCAN puts Cu's and Ag's filled d levels too high, so such a compound's gap is typically 0.6 to 1.1 eV too narrow, and can close."], "structure": {"cell": {"a": 11.293}, "sites": [["Cu", "24f", 0.2468, 0, 0], ["Sn", "4c", 0.25, 0.25, 0.25], ["W", "4a", 0, 0, 0], ["Se", "16e", 0.3816, 0.3816, 0.3816], ["Se", "16e", 0.8775, 0.8775, 0.8775]], "relaxed_in": "r²SCAN", "starting_structure": "a calculated one from the Open Quantum Materials Database"}, "values": {"mean_charges_e": {"Cu": 0.41, "Sn": 1.23, "W": 1.25, "Se": -0.62}, "charges_of_unlike_sites_e": {"Se1": -0.7, "Se2": -0.54}, "mean_basin_volumes_Å3": {"Cu": 14.8, "Sn": 21.2, "W": 15.4, "Se": 29.3}}, "ground_state": {"method": "r²SCAN", "program": "our DFT code", "energy_above_hull_meV_per_atom": 0, "magnetic_order": "none"}, "run_times": {"this_property": ["Our DFT code, r²SCAN single point with Bader charges (16 atoms, 5×5×5 k-mesh): 22 s on 4 vCPUs (AMD EPYC)."]}}